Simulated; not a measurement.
{"reaction": "Si(allyl)F3 → SiF3 + allyl", "what": "Loss of allyl from (allyl)trifluorosilane as a radical, in the gas", "ligands": {"allyl": "allyl"}, "about": "Each species is calculated as one uncharged molecule in vacuum, in its lowest form found, whatever its form in a real solid, liquid or vapour. Molecules are chosen to fill series, and some have never been made.", "series": ["Loss of X from SiF3X as a radical, in the gas", "Loss of allyl from Si(allyl)Z3 as a radical, in the gas"], "method": {"program": "The DFT code, in Gaussian basis sets, with all electrons and scalar relativity (X2C).", "structures": "Shapes, conformers and spins were searched with the learned potential OrbMol-v2. The lowest few of each spin were then relaxed in PBE0-D3(BJ), which also gave the harmonic vibrations. That used x2c-TZVPPall on C and H, and the energies' basis on other atoms.", "energies": "Single points on those structures, each with a search for lower electronic states, in x2c-TZVPPall (quadruple zeta from K on) with added diffuse functions, and with no counterpoise correction. Open shells are unrestricted, and so is a singlet where that lowers it. Each species has the spin that is lowest in ωB97M-V, which is the main method. ωB97M(2) is a double hybrid.", "CCSD(T)": "On restricted Hartree–Fock orbitals, in x2c-TZVPPall, plus MP2's change on going to x2c-QZVPPall with added diffuse functions. Hf to Hg instead have cc-pwCVTZ-PP and cc-pwCVQZ-PP, with core potentials. The valence is correlated, with any shells just under it, and the rest is frozen. It isn't extrapolated to a complete basis. Where CCSD(T)'s reference wasn't Hartree–Fock's lowest determinant, both runs of MP2 kept that reference, by maximum overlap. ", "thermal_terms": "An ideal gas at 1 bar, of rigid rotors with PBE0-D3(BJ)'s unscaled harmonic vibrations. The entropy of modes under about 100 cm⁻¹ is damped by Grimme's formula. Only one conformer counts, so entropies and free energies of floppy molecules are rough. All the methods share these terms, and the spin–orbit shift.", "charges_and_bond_orders": "Intrinsic charges and spin populations come from the DFT code's own form of intrinsic atomic orbitals, and bond orders are Wiberg–Mayer indices in similar orbitals.", "spin_orbit_coupling": "Only degenerate radicals' first-order lowering is counted, from their PBE0 orbitals, or for a free atom from the DFT code's built-in PBE atom."}, "check_against_measurements": "This reaction counts as unchecked, as the check had too few cases like it. On 36 measured main-group bond enthalpies (nearly all to H, halogens or alkyls, and none of them to Ga or In), ωB97M-V is off by a mean of 10 kJ/mol (3.1%), and passes the marks that were set beforehand.", "check_of_the_search": "Of 139 random reactions that were searched again, with 2.5 times the effort and other random starts, 0 of 263 species and 2 of 32 saddles came out over 4 kJ/mol lower. The largest fall in a barrier was 41 kJ/mol (13%). The reaction enthalpies moved by a mean of 0.1 kJ/mol (0.04%). That leaves out 1 whose repeat hadn't ended.", "doubts": ["Some of these results are doubtful; see the notes after them."], "products_less_reactants": {"enthalpy_at_298_K_kJ_per_mol": {"ωB97M-V": 357.6, "PBE0-D3(BJ)": 333.2, "r²SCAN-D4": 314.2, "ωB97M(2)": 355.5, "CCSD(T)": 352.3}, "agreement": "The 5 values agree on its sign. They span 43 kJ/mol, or 12% of ωB97M-V's.", "its_parts_kJ_per_mol": {"ωB97M-V electronic energy": 370.3, "spin–orbit shift": 0.0, "PBE0-D3(BJ) zero-point energy": -14.7, "heating to 298 K": 1.9}, "PBE0-D3(BJ)_entropy_at_298_K_J_per_mol_K": 165, "ωB97M-V_Gibbs_energy_at_1_bar_kJ_per_mol": {"298 K": 309, "500 K": 273, "700 K": 238}, "D3(BJ)_dispersion's_part_of_PBE0's_value_kJ_per_mol": 8.7}, "the_broken_bond_in_PBE0-D3(BJ)": {"ligand": "allyl", "binds": "by 1 of its 3 possible donor atoms", "distances_Å": {"Si–C": [1.841, 2.777, 3.729]}, "sum_of_those_bonds'_orders": 0.85, "relaxed_force_constant_N_per_m": 312, "ligand's_intrinsic_charge_e": -0.29, "ligand's_Bader_charge_e": -0.66, "electronic_energy_to_part_the_unrelaxed_fragments_kJ_per_mol": 413, "their_relaxation_afterwards_kJ_per_mol": {"the rest": 0, "the ligand": -67}}, "ceilings_on_the_rate": {"method": "A rough ceiling, as no path was searched: the equilibrium constant, times the rate at which the two products would rejoin if every collision of hard spheres 5 Å across did so, and at most kT/h. A barrier to rejoining, a change of spin or the need to line up makes the real rate lower, perhaps by powers of ten. It's the forward rate alone, in the high-pressure limit, so a small molecule at a reactor's pressure can be far slower, and a surface far faster. The rates aren't checked against measurements, and an error of 10 kJ/mol changes one 8-fold at 300 °C. The methods share their entropies, whose error can be tenfold too, and isn't in the spread.", "200 °C": {"log10_of_the_rate_per_s": {"ωB97M-V": -20.8, "PBE0-D3(BJ)": -18.1, "r²SCAN-D4": -16.0, "ωB97M(2)": -20.6, "CCSD(T)": -20.2}, "spread_across_methods_in_powers_of_ten": 4.8, "in_ωB97M-V": {"set_by": "the products' parting", "ΔH_kJ_per_mol": 357, "log10_of_the_prefactor_of_exp(−ΔH/RT)_per_s": 18.6}}, "300 °C": {"log10_of_the_rate_per_s": {"ωB97M-V": -13.9, "PBE0-D3(BJ)": -11.7, "r²SCAN-D4": -10.0, "ωB97M(2)": -13.7, "CCSD(T)": -13.4}, "spread_across_methods_in_powers_of_ten": 4.0, "in_ωB97M-V": {"set_by": "the products' parting", "ΔH_kJ_per_mol": 356, "log10_of_the_prefactor_of_exp(−ΔH/RT)_per_s": 18.5}}, "400 °C": {"log10_of_the_rate_per_s": {"ωB97M-V": -9.1, "PBE0-D3(BJ)": -7.2, "r²SCAN-D4": -5.7, "ωB97M(2)": -8.9, "CCSD(T)": -8.7}, "spread_across_methods_in_powers_of_ten": 3.4, "in_ωB97M-V": {"set_by": "the products' parting", "ΔH_kJ_per_mol": 355, "log10_of_the_prefactor_of_exp(−ΔH/RT)_per_s": 18.5}}}, "species": [{"species": "Si(allyl)F3", "name": "(allyl)trifluorosilane", "formula": "C3H5F3Si", "spin": "singlet", "starts_relaxed": {"by the learned potential": 32, "by DFT, until clearly higher": 2}, "in_PBE0-D3(BJ)": {"bonds_to_the_centre": [{"ligand": "allyl", "count": 1, "binds": "by 1 of its 3 possible donor atoms", "distances_Å": {"Si–C": [1.841, 2.777, 3.729]}, "sum_of_those_bonds'_orders": 0.85, "relaxed_force_constant_N_per_m": 312, "ligand's_intrinsic_charge_e": -0.29}, {"ligand": "F", "count": 3, "distances_Å": {"Si–F": 1.579}, "bond_order": 0.68, "relaxed_force_constant_N_per_m": 568, "ligand's_intrinsic_charge_e": -0.55}], "angles_degrees": {"F–Si–F": [107], "F–Si–allyl": [111, 112]}, "centre's_charge_e": {"intrinsic": 1.94, "Bader": 3.21}, "dipole_moment_D": 2.24, "highest_filled_level_eV": -7.76, "orbital_gap_eV": 7.41, "zero_point_energy_kJ_per_mol": 210.6, "entropy_at_298_K_J_per_mol_K": 376, "strongest_harmonic_infrared_bands_[cm⁻¹,km/mol]": [[608, 37], [886, 167], [951, 63], [971, 358], [1213, 64]], "atoms_Å": "Si 0.000 0.000 0.000; C 0.453 1.639 -0.705; C 1.480 2.346 0.122; C 2.748 2.510 -0.225; H -0.467 2.228 -0.777; H 0.813 1.478 -1.725; H 1.139 2.726 1.081; H 3.446 3.020 0.426; H 3.131 2.141 -1.170; F -0.450 0.125 1.508; F 1.205 -1.016 -0.049; F -1.196 -0.658 -0.793"}}, {"species": "SiF3", "name": "silicon trifluoride", "formula": "F3Si", "spin": "doublet", "⟨S²⟩_in_ωB97M-V": 0.751, "starts_relaxed": {"by the learned potential": 16, "by DFT, until clearly higher": 3}, "in_PBE0-D3(BJ)": {"bonds_to_the_centre": [{"ligand": "F", "count": 3, "distances_Å": {"Si–F": 1.581}, "bond_order": 0.73, "relaxed_force_constant_N_per_m": 555, "ligand's_intrinsic_charge_e": -0.54}], "angles_degrees": {"F–Si–F": [108]}, "centre's_charge_e": {"intrinsic": 1.63, "Bader": 2.55}, "centre's_intrinsic_spin_population": 0.83, "dipole_moment_D": 1.11, "highest_filled_level_eV": -7.92, "orbital_gap_eV": 4.48, "zero_point_energy_kJ_per_mol": 22.1, "entropy_at_298_K_J_per_mol_K": 283, "strongest_harmonic_infrared_bands_[cm⁻¹,km/mol]": [[282, 20], [399, 58], [826, 75], [954, 371]], "atoms_Å": "Si 0.000 0.000 0.000; F -1.015 0.765 0.940; F -0.079 0.652 -1.438; F 1.459 0.234 0.562"}}, {"species": "allyl", "name": "allyl radical", "formula": "C3H5", "smiles": "[CH2]C=C", "spin": "doublet", "⟨S²⟩_in_ωB97M-V": 0.783}], "notes_on_the_results": {"doubts": ["The DFT code warned of allyl in CCSD(T) (reference not lowest), so that method's value is less sure."]}, "run_times": ["search over shapes, conformers and spins, with the learned potential OrbMol-v2, 3 runs (4 to 12 atoms): 24 to 37 s each on 4 vCPUs (AMD EPYC).", "PBE0-D3(BJ) relaxations and vibrations, in the DFT code, 3 runs (4 to 12 atoms): 34 to 151 s each on 4 vCPUs (AMD EPYC).", "single points in four functionals, with PBE0's charges and bond orders, in the DFT code, 3 runs (4 to 12 atoms): 13 to 88 s each on 4 vCPUs (AMD EPYC).", "CCSD(T) in a triple-zeta basis, and MP2 in a quadruple-zeta one, in the DFT code (12 atoms): 73 s on 16 vCPUs (AMD EPYC).", "CCSD(T) in a triple-zeta basis, and MP2 in a quadruple-zeta one, in the DFT code (4 atoms): 16 s on 4 vCPUs (AMD EPYC).", "CCSD(T) in a triple-zeta basis, and MP2 in a quadruple-zeta one, in the DFT code, 2 runs (8 atoms): 27 to 34 s each on 8 vCPUs (AMD EPYC).", "PBE0-D3(BJ) single points of the two unrelaxed fragments, in the DFT code (4 atoms): 6 s on 4 vCPUs (AMD EPYC)."]}